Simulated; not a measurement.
{"formula": "Zr3CoIr", "space_group": "C2/m", "property": "magnetocrystalline anisotropy and orbital moments", "method": {"name": "r²SCAN with spin–orbit coupling, in the projected form, by second variation, summed by tetrahedra", "program": "dft", "known_error": "On 20 ferromagnetic metals in our tests, given their measured structures and orders, it had the measured easy direction for 16 and the anisotropy constant within a factor of two for 10, but another order can reverse its sign. r²SCAN has no unique form for spins that can tilt. On 60 random magnets with small cells, in the DFT code but with smearing, older PAW data and coarser k-meshes, the spin–orbit part in its multicollinear form, which we trust less, differed from the projected form's by a median of 21%, and had the other sign for 6. In the projected form, second variation came within 10% of self-consistent runs for 56 of the 58 of those that had both."}, "notes": ["The anisotropy is for 0 K, and includes the dipolar energy. We haven't tested the orbital moments against measurements.", "An element's sites are numbered as they come in the structure.", "The remaining notes are on the crystal's structure and ground state.", "r²SCAN puts the magnetic metals Cr, Fe and Co too low in energy beside many of their compounds, so one that has been made can seem unstable, most of all where that element is among its competing phases."], "caution": "Some of these results are doubtful; see the notes after them.", "structure": {"cell": {"a": 9.264, "b": 5.715, "c": 7.887, "beta": 115.58}, "sites": [["Zr", "4i", -0.0012, 0, 0.2175], ["Zr", "4i", 0.2971, 0, 0.6414], ["Zr", "4i", 0.3088, 0, 0.1664], ["Co", "4g", 0, 0.3088, 0], ["Ir", "4h", 0, 0.2583, 0.5]], "relaxed_in": "r²SCAN", "starting_structure": "a calculated one from the Alexandria database"}, "values": {"anisotropy_constant_MJ_per_m3": 0.013, "anisotropy_energy_meV_per_magnetic_atom": 0.0078, "easy_axis": "b", "hard_axis": "[−0.64 0 1]", "direction_is_clear_of_the_k_point_error": false, "orbital_moments_μB": {"spins along b": {"Zr1": -0.007, "Zr3": -0.004, "Co": 0.018, "Ir": 0.003}, "spins along [0.95 0 1]": {"Zr1": 0.0, "Zr3": 0.0, "Co": 0.023, "Ir": 0.004}}}, "ground_state": {"method": "r²SCAN", "program": "dft", "energy_above_hull_meV_per_atom": 147, "magnetic_order": "ferromagnetic", "kind_of_order_is_decided_in_this_method": false}, "notes_on_the_results": {"notes": ["Spin–orbit coupling is added to the collinear state by second variation. In r²SCAN the spin moments within atomic spheres are Zr1 −0.06, Zr3 −0.04, Co 0.54 μB.", "The easiest direction comes out as b. Spins along [0.95 0 1] cost 0.0078 meV per magnetic atom more, and along [−0.64 0 1], the hardest, 0.0536. The barrier between the first two is K = 0.013 MJ/m³, to within about 0.052 from the k-points and how they are summed. K is too near its error, so which direction is easier isn't settled.", "In meV per magnetic atom, the energy along [0.95 0 1] less that along b is made of −0.0158 from spin–orbit coupling in second variation with smearing, +0.0220 from removing the smearing and +0.0016 from the dipolar fields between the atoms (without a sample's shape). Half the change in each element's spin–orbit energy is Zr −0.0067, Co −0.0511, Ir +0.0324. That splits what two elements cause together equally between them, and would add up to the first part if second order were exact. Here the shares add up to −0.0254, which is far from it, so they are at best a rough guide to which element causes the anisotropy.", "Orbital moments are means over a site's atoms, projected on orthogonalised (Löwdin) atomic orbitals, in second variation, and positive where parallel to the atom's spin.", "The elements' parts nearly cancel, so second variation may be far off a self-consistent result.", "The dipolar part is summed over the spin density of the run without spin–orbit coupling. It leaves out each atom's field on itself, taking an atom to be all the points that lie nearest to it.", "In its projected form, r²SCAN sees the spin density only along the direction that is being tested, so a tilt of the spins away from that direction has no exchange field.", "By the DFT code's own check, second variation's spin–orbit part may be off even in sign, through terms of higher order in the coupling or too coarse a k-mesh.", "The finest k-mesh has 1,920 points. The directions' energies are summed on it by tetrahedra, which have no smearing but converge more slowly with the k-mesh. The density, the spin and orbital moments and the elements' shares have a Gaussian smearing of 0.1 eV. The PAW data and the cutoff, of 627 eV, are the defaults of the DFT code.", "The remaining notes are on the crystal's structure and ground state.", "The magnetic order is undecided, since the lowest states are too close to rank with confidence. DFT often gives a metal weak moments that the real one lacks, so this one's may not be real."]}, "run_times": {"this_property": ["r²SCAN single point (10 atoms, 240 k-points, spin-polarised): 56 s on 8 vCPUs (Intel Xeon).", "NumPy and SciPy, dipolar sum over the spin density: 7 s on 8 vCPUs (Intel Xeon).", "r²SCAN single point with force-theorem magnetic anisotropy, continued from the converged state (10 atoms, 240 k-points, 1,920-point k-mesh for the non-self-consistent bands, spin-polarised): 6.0 min on 8 vCPUs (Intel Xeon).", "Together these used 57 vCPU-minutes."]}}